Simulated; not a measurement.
{"formula": "TiPtGe", "space_group": "F-43m", "property": "point defect", "of": {"defect": "As on Ge's site"}, "method": {"name": "HSE06 supercell at one k-point, with the atoms held where r²SCAN left them after a search in PBEsol, and corrected for its size", "program": "VASP 6.6.1, with our DFT code for the band gap and the permittivities, and pydefect 0.10.1 for the correction", "known_error": "Twenty donors' levels were 0.13 eV from measured ones on average, but the eight deeper than 0.1 eV were 0.3 off and the worst 1.2."}, "notes": ["Charges from +1 to −1 were calculated, in a supercell of 48 atoms whose images lie 10.3 Å apart. There, at one mean-value k-point, away from Γ, VASP relaxed eight defect structures with PBEsol, and then, with r²SCAN, the best at each charge that the defect held. A relaxation stops, often at its first step in the second functional, once it is predicted to gain under 4 meV more in the first or 8 meV in the second, and that gain is counted. One that runs out of steps may have up to 50 meV left. The size correction (after Kumagai and Oba) uses a static permittivity of 22.", "Only the nearest neighbours are listed, so longer bonds may be left out.", "The remaining notes are on the crystal's structure and ground state.", "In an intermetallic compound, boride, carbide or silicide of a transition metal, the gap in r²SCAN can be too wide as well as too narrow.", "With spin–orbit coupling a gap in r²SCAN is usually too narrow, so it needn't be nearer the real one than the gap without."], "caution": "Some of these results are doubtful; see the notes after them.", "values": {"host_band_gap_eV": 1.63, "stable_charges": [1, 0], "further_charges_may_be_stable": true, "transition_levels": [{"charges": "+1/0", "above_valence_band_eV": 1.4, "below_conduction_band_eV": 0.23}]}, "structure": {"cell": {"a": 5.948}, "sites": [["Ti", "4a", 0, 0, 0], ["Pt", "4c", 0.25, 0.25, 0.25], ["Ge", "4b", 0.5, 0.5, 0.5]], "relaxed_in": "r²SCAN", "starting_structure": "a calculated one from the Materials Project"}, "ground_state": {"method": "r²SCAN", "program": "our DFT code", "energy_above_hull_meV_per_atom": 0, "magnetic_order": "none"}, "notes_on_the_results": {"notes": ["VASP then ran HSE06 on two of the defect's structures and on the perfect cell, with the atoms held. Those are the states that were stable in r²SCAN or might become so, and the hybrid hasn't tested any other charge. The valence-band top is the perfect cell's highest level, moved by r²SCAN's step from its k-point to the true top, and the gap of 1.6 eV is HSE06's by our DFT code. These values leave out spin–orbit coupling, which narrows the ground state's gap by 0.13 eV.", "As the Fermi level rises through the gap, the defect's charge goes from +1 to 0. (+1/0) lies 1.40 eV above the valence-band top and 0.23 eV below the conduction-band bottom. No negative state was found to be stable in the gap.", "Counting from the valence-band top, the study from r²SCAN's energies, in the same gap, has (+1/0) shallow, about 0.016 eV from the conduction-band bottom by a hydrogen-like model.", "At a charge of +1, it has 4 Pt at 2.57 Å and 6 Ti at 2.99 Å, where Ge had 4 Pt at 2.58 Å and 6 Ti at 2.97 Å. At a charge of 0, with one unpaired electron and 67% of the atoms' spin on one Ti, it has 4 Pt at 2.57 Å and 6 Ti at 2.99 Å, where Ge had 4 Pt at 2.58 Å and 6 Ti at 2.97 Å.", "At a charge of 0, HSE06 leaves a force of 0.8 eV/Å, net of any in the perfect cell, on an atom, so that state might gain up to some tenths of an eV by relaxing.", "At a charge of −1 the extra electrons spread widely from each of the search's usual starting structures that settled in PBEsol, whose conduction band lies too low. So four distorted starting structures were relaxed again at a k-point where that band lies 0.35 eV higher. None gave a settled structure with those electrons localised in the gap. A DX centre isn't ruled out."]}, "run_times": {"this_property": ["Our DFT code, r²SCAN single point (3 atoms, 6×6×6 k-mesh): 4 s on 4 vCPUs (AMD EPYC).", "Our DFT code, HSE06 single point with band energies (3 atoms, 7×7×7 k-mesh, bands at 3 k-points): 24 s on 16 vCPUs (AMD EPYC).", "Our DFT code, r²SCAN single point with band energies (3 atoms, 7×7×7 k-mesh, bands at 4 k-points): 6 s on 4 vCPUs (AMD EPYC).", "Our DFT code, r²SCAN DFPT Γ-point phonons, permittivity and Born charges with their ground state (3 atoms, 7×7×7 k-mesh, further k-points of its own for the field's response): 13 s on 4 vCPUs (AMD EPYC).", "pydefect, finite-size charge corrections, 8 runs: 2 s each on 4 vCPUs (Intel Xeon), summing to 16 s.", "Its runs, timed or not, include those on the perfect crystal, and the semilocal search for the defect's structures."]}}